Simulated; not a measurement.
{"formula": "MgRh3In2", "space_group": "Cmmm", "property": "electric field gradients and quadrupole couplings", "method": {"name": "r²SCAN", "program": "dft", "known_error": "In our tests on 74 crystals, 83 quadrupole couplings of various elements lay typically 10% from the measured ones, and within 25% four times in five, though small ones can be far off."}, "notes": ["The gradients are for atoms at rest. Vzz is the tensor's principal value of largest size. A coupling is the size of eQVzz/h, for the isotope's tabulated quadrupole moment Q (Stone, IAEA, INDC(NDS)-0833, 2021). A site's number counts its element's sites in the structure's order.", "Spin–orbit coupling is left out, which can move the gradients at and beside In. In our tests it moved some heavy elements' by next to nothing, and Bi's in Bi₂Se₃ by over half."], "caution": "Some of these results are doubtful; see the notes after them.", "values": {"sites": {"Mg": {"Vzz_1e21_V_per_m2": 0.13, "asymmetry": 0.23, "isotope": "25Mg", "quadrupole_coupling_size_MHz": 0.611, "highest_NQR_line_MHz": 0.181}, "Rh1": {"Vzz_1e21_V_per_m2": 0.37, "asymmetry": 0.55}, "Rh2": {"Vzz_1e21_V_per_m2": -0.52, "asymmetry": 0.81}, "In1": {"Vzz_1e21_V_per_m2": 2.74, "asymmetry": 0.06, "Vzz_axis": "along c", "isotope": "115In", "quadrupole_coupling_size_MHz": 51.2, "highest_NQR_line_MHz": 8.54}, "In2": {"Vzz_1e21_V_per_m2": -0.6, "asymmetry": 0.54, "Vzz_axis": "along a", "isotope": "115In", "quadrupole_coupling_size_MHz": 11.1, "highest_NQR_line_MHz": 1.81}, "In3": {"Vzz_1e21_V_per_m2": -2.86, "asymmetry": 0.13, "Vzz_axis": "along c", "isotope": "115In", "quadrupole_coupling_size_MHz": 53.4, "highest_NQR_line_MHz": 8.88}}}, "structure": {"cell": {"a": 4.485, "b": 13.451, "c": 6.315}, "sites": [["Mg", "4i", 0, 0.1687, 0], ["Rh", "4k", 0, 0, 0.2493], ["Rh", "8n", 0, 0.3332, 0.2487], ["In", "2b", 0.5, 0, 0], ["In", "2c", 0.5, 0, 0.5], ["In", "4j", 0, 0.1669, 0.5]], "relaxed_in": "r²SCAN", "starting_structure": "a calculated one from the Alexandria database"}, "ground_state": {"method": "r²SCAN", "program": "dft", "energy_above_hull_meV_per_atom": 20, "magnetic_order": "none"}, "notes_on_the_results": {"notes": ["By Löwdin's projections, In1's p orbital along the axis of Vzz holds 0.69 electrons, and the two across it 0.83 each on average; In2's p orbital along the axis of Vzz holds 0.72 electrons, and the two across it 0.71 each on average; In3's p orbital along the axis of Vzz holds 0.84 electrons, and the two across it 0.70 each on average. These counts move charge from anions to cations, so they compare only between sites with like neighbours, and to about 0.03 electron. In our tests an imbalance of under 0.2 electron followed the gradient poorly.", "At Mg, Rh1 and Rh2, a coarser mesh of k-points may change the gradient by up to a quarter, or by 0.04 × 10²¹ V/m² where it is small.", "Where the asymmetry is near 1, Vzz's sign and axis say little.", "The remaining notes are on the crystal's structure and ground state.", "The crystal lies 20 meV per atom above another structure of this formula, one built by analogy with a form of ScRh₃In₂, in space group P-3m1."]}, "run_times": {"this_property": ["r²SCAN single point with electric field gradients, 2 runs (12 atoms): 7 s (480 k-points) and 23 s (960 k-points) on 16 vCPUs.", "r²SCAN single point (12 atoms, 480 k-points): 9 s on 16 vCPUs (AMD EPYC).", "Together these used 10 vCPU-minutes."]}}